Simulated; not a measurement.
{"formula": "AlN", "space_group": "P4_2/mnm", "property": "elastic stiffness", "method": {"name": "r²SCAN, from the stresses under strains of about 1% with the atoms relaxed, at 0 K", "program": "dft", "known_error": "In our tests of r²SCAN on semiconductors and insulators without moments, the bulk modulus was typically 6% from the measured one (167 crystals), and the shear modulus 4%, mostly too high (57)."}, "notes": ["The constants are the independent ones, in Voigt's notation, with x along a and y in the plane of a and b.", "The first three moduli are a polycrystal's, as Hill's means of Reuss's and Voigt's bounds, and they give the sound speeds and the Debye temperature. The hydrostatic bulk modulus is a single crystal's, in the limit of zero pressure. The minimum conductivity is Cahill's estimate of what vibrations alone would carry in the same solid fully disordered, at high temperature, and isn't the crystal's.", "An elastically stable crystal can still have unstable vibrations.", "The remaining notes are on the crystal's structure and ground state.", "The gap in r²SCAN is typically 20 to 30% too narrow, by our tests."], "caution": "The crystal's structure or ground state is in some doubt; see the notes after the results.", "values": {"bulk_modulus_GPa": 199, "shear_modulus_GPa": 109, "young_modulus_GPa": 276, "poisson_ratio": 0.27, "elastically_stable": true, "elastic_constants_GPa": {"C11": 286, "C12": 147, "C13": 128, "C33": 429, "C44": 111, "C66": 140}, "density_g_per_cm3": 3.14, "hydrostatic_bulk_modulus_GPa": 197, "bulk_modulus_bounds_GPa": [197, 201], "shear_modulus_bounds_GPa": [106, 112], "universal_anisotropy_index": 0.35, "bulk_over_shear_modulus": 1.82, "young_moduli_along_x_y_z_GPa": [200, 200, 354], "linear_compressibilities_along_x_y_z_per_TPa": [1.96, 1.96, 1.16], "longitudinal_sound_speed_km_per_s": 10.5, "transverse_sound_speed_km_per_s": 5.89, "mean_sound_speed_km_per_s": 6.55, "debye_temperature_K": 882, "minimum_lattice_thermal_conductivity_W_per_m_K": 2.5}, "measured": ["Measured on AlN (wurtzite, P63mc): Debye temperature 1150 K.", "Measured on AlN (P63mc): Debye temperature 950 K.", "Measured on AlN (P63mc): Poisson's ratio 0.24 (ceramic).", "Measured on AlN (wurtzite, P63mc): Poisson's ratio 0.239.", "Measured on AlN (P63mc): Poisson's ratio 0.24 (ceramic, 298 K, hot-pressed).", "Measured on AlN (P63mc): Young's modulus 350 GPa (typical value).", "Measured on AlN (hexagonal, P63mc): Young's modulus 350 GPa (ceramic, approximate).", "Measured on AlN (phase not stated): Young's modulus 320 GPa (ceramic, density 3.0 g/cm3).", "Measured on AlN (P63mc): bulk modulus 200 GPa (polycrystal, ultrasonic).", "Measured on AlN (wurtzite, P63mc): bulk modulus 207.9 GPa.", "Measured on AlN (P63mc): bulk modulus 205 GPa.", "Measured on AlN (point group 6mm, P63mc): density 3.26 g/cm³.", "Measured on AlN (wurtzite, P63mc): density 3230 kg/m³ (300 K).", "Measured on AlN (2H, P63mc): density 3.26 g/cm³.", "Measured on AlN (P63mc): longitudinal speed of sound 10.73 km/s (ceramic, sample density 3.254 g/cm3).", "Measured on AlN (P63mc): longitudinal speed of sound 10.72 km/s (typical polycrystalline ceramic, density 3.23 g/cm3).", "Measured on AlN (P63mc): longitudinal speed of sound 10.4 km/s.", "Measured on AlN (P63mc): mean speed of sound 7.092 km/s (single crystal, average of measured single-crystal elastic constants).", "Measured on AlN (P63mc): shear modulus 128 GPa (isotropic average).", "Measured on AlN (P63mc): shear modulus 137 GPa (ceramic, 298 K, hot-pressed).", "Measured on AlN (P63mc): shear modulus 137 GPa (ceramic, 298 K).", "Measured on AlN (wurtzite, P63mc): transverse speed of sound 6333 m/s.", "Measured on AlN (P63mc): transverse speed of sound 6.27 km/s (typical polycrystalline ceramic, density 3.23 g/cm3)."], "structure": {"cell": {"a": 5.286, "c": 3.1}, "sites": [["Al", "4f", 0.1768, 0.1768, 0], ["N", "4g", 0.1848, 0.8152, 0]], "relaxed_in": "r²SCAN", "starting_structure": "a calculated one from the Open Quantum Materials Database"}, "ground_state": {"method": "r²SCAN", "program": "dft", "energy_above_hull_meV_per_atom": 33, "magnetic_order": "none"}, "notes_on_the_results": {"notes": ["The remaining notes are on the crystal's structure and ground state.", "The crystal lies 33 meV per atom above another structure of this formula, a measured one (COD 9008860) in space group P6_3mc."]}, "run_times": {"this_property": ["r²SCAN relaxation in a fixed cell for the elastic constants, 5 runs (8 atoms, 192 k-points): from 6 s (1 step) to 17 s (4 steps) on 4 vCPUs (AMD EPYC), summing to 63 s."]}}